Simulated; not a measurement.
{"material": "amorphous SiO₂/largely crystalline HfO₂ with an oxide layer of 50% La and 50% Na, at 10.9×10¹⁴ cations/cm²", "family": "thinner and thicker dipole layers between amorphous silica and largely crystalline hafnia", "design": {"dopant": "Na", "codopant": "La", "share": 50, "cations": 12}, "added_cations_1e14_per_cm2": {"La": 5.44, "Na": 5.44}, "method": "Learned potentials made this structure. NEP89 quenched the two films, and PET-MAD relaxed them, and then, with every mass set to 25 u, melted the middle of the stack at 5000 K, held it at 3200 K for 4.5 ps, cooled it to 1400 K in 9 ps and then to 100 K, and relaxed it. r²SCAN at 500 eV (PAW, Γ point, dipole correction) then relaxed it for up to 12 steps, towards 0.12 eV/Å. Atoms tagged 0 stayed where the potentials put them, and those tagged 2 moved as one body. The undoped stacks' and crystalline oxides' values were calculated beforehand in the DFT code, with the same PAW files. A threshold shift is the vacuum step of a blank, which is the same stack with a layer of HfO₂, less this stack's. The blank's layer has as many cations as this one. What HSE06 adds to the blank is taken from a blank with eight. No cell was tested for whether bonds still join the silica to the hafnia.", "check_against_measurements": "At this dose the method failed its check. With La, Al and Y, mean shifts from the blank were 0.37 V off, where predicting no shift gives 0.29, though the three came out in the measured order. From the stack with no layer, which wasn't the check's zero, they were 0.20 V off. The measured values were interpolated or scaled from other doses, and the other elements and quantities are unchecked at this one. Measured with La alone, in other stacks: −55 mV for each 10¹⁴/cm² (Suarez-Segovia et al., IEEE Electron Device Letters), and −0.35 V from a cap of unknown dose (Sato et al., VLSI Symposium 2008). No measured shift was compared for Na.", "limits": "There is no silicon channel, gate metal or fixed charge, and the layer was put at the interface by hand. The potentials have no explicit long-range electrostatics. PET-MAD's energies favour large dipoles more than r²SCAN's do, so it probably exaggerates differences between layers. The slab's free faces can set its gap. The melt's height is fixed by an assumed volume for each oxide, which the added thickness mostly repeats.", "note": "This is one small glass. Its step scatters from glass to glass by 0.6 to 1.2 V, depending on the layer, so only the mean of many is a prediction. A state's shares are as the DFT code divides it among the atoms, and another division would give other shares.", "zero_of_the_shifts": "The blank only adds HfO₂ to HfO₂, which should shift nothing, yet its vacuum step lies 0.41 ± 0.05 V from that of the stack with no layer, for an unknown cause. So the zero of these shifts is unsure by about that much, and those from the blank were mostly more negative than the measured ones.", "threshold_shift_of_all_cells_V": {"mean": -1.613, "standard_error": 0.081, "cells": 126, "mean_from_the_stack_with_no_layer": -1.198}, "r2SCAN": {"vacuum_step_hafnia_less_silica_eV": -0.398, "slab_gap_eV": 4.18, "highest_filled_state_shares": {"Si": 0.01, "O": 0.88, "Hf": 0.0, "La": 0.1, "Na": 0.0}, "lowest_empty_state_shares": {"Si": 0.17, "O": 0.64, "Hf": 0.02, "La": 0.04, "Na": 0.14}, "threshold_shift_V": -1.424, "largest_force_left_eV_per_angstrom": 0.552, "dopants": {"La": {"effective_coordination_number": 5.67, "oxygen_bond_angstrom": 2.453, "share_of_its_oxygens_on_Si": 0.56, "share_of_its_oxygens_on_Hf": 0.52}, "Na": {"effective_coordination_number": 3.67, "oxygen_bond_angstrom": 2.332, "share_of_its_oxygens_on_Si": 0.62, "share_of_its_oxygens_on_Hf": 0.38}}, "Si_O_Si_bridges": 40, "oxygens_on_one_Si": 16, "O_O_bonds": 0}, "structure_from_the_learned_potentials": {"cell_angstrom": [10.5, 10.5, 30.0], "elements": "Si Si Si O O O O O Si O O O O O O O O O Si O Si O O O Si O O O O O Si O Si O O Si Si O Si Si Si O O O Si O O O Si O O Si O Si Si O O O O O O O O Si O O O Si Si O Si Si Hf O O Hf Hf O Hf O O O O O O Hf O Hf O Hf Hf O O Hf Hf O O O O Hf O O Hf O O O O Hf Hf Hf O Hf O O O O O Hf O O O O O Hf O Hf Hf O Hf O O O Hf O Hf O O O O O Hf O O O O O O O La O La O O Na O La O Na La Na O O Na O La La Na Na", "tags": "101000110010010110110100101010110101100011110110011011010001100101011000122122212221121222221212122211121121112211112121112121221111222221211121111111111111111111111111", "positions_angstrom": [[5.84, 7.153, 11.188], [5.356, 6.507, 5.887], [5.543, 1.58, 9.263], [4.18, 5.397, 5.726], [1.628, 4.806, 5.655], [1.114, 8.47, 7.821], [5.113, 2.621, 10.528], [6.369, 1.421, 12.741], [8.049, 5.33, 6.099], [6.78, 2.412, 8.552], [1.034, 2.338, 12.944], [6.089, 2.103, 6.035], [2.906, 4.525, 7.951], [4.682, 1.24, 14.898], [0.042, 10.028, 6.023], [7.408, 3.57, 11.532], [5.932, 8.158, 12.394], [6.75, 5.894, 5.294], [2.065, 4.04, 9.22], [8.018, 8.263, 15.058], [1.043, 8.726, 6.229], [5.686, 7.972, 9.72], [2.514, 9.02, 5.67], [9.442, 9.755, 8.355], [0.79, 2.06, 9.368], [4.476, 9.098, 7.574], [0.592, 9.28, 10.313], [7.927, 3.803, 6.608], [3.125, 5.975, 15.901], [8.487, 1.21, 6.804], [8.231, 4.974, 11.154], [2.503, 7.863, 11.123], [0.017, 8.71, 8.979], [9.425, 4.965, 12.222], [3.513, 2.834, 6.014], [1.194, 8.72, 11.721], [0.423, 1.017, 12.271], [0.571, 7.324, 5.569], [4.574, 1.642, 6.387], [4.758, 7.742, 8.407], [5.802, 2.13, 14.216], [0.185, 1.326, 10.635], [2.408, 2.453, 9.572], [7.057, 2.495, 15.144], [0.358, 5.767, 6.008], [0.465, 3.67, 9.215], [1.478, 10.191, 12.424], [5.62, 6.753, 7.47], [9.351, 6.058, 8.534], [2.21, 5.265, 10.306], [8.778, 5.012, 9.621], [4.083, 9.208, 5.993], [0.252, 7.755, 12.529], [3.102, 6.641, 10.232], [9.804, 0.37, 7.227], [9.634, 7.417, 9.338], [4.896, 7.964, 5.268], [0.142, 5.61, 7.629], [4.504, 1.344, 7.991], [7.829, 5.4, 14.491], [4.482, 6.222, 10.998], [0.369, 1.413, 7.931], [4.37, 0.25, 5.569], [6.0, 2.811, 11.863], [9.456, 5.36, 5.272], [4.047, 8.256, 15.076], [3.315, 7.041, 8.574], [2.795, 7.568, 15.863], [7.738, 8.773, 16.582], [8.207, 6.273, 7.42], [3.06, 4.377, 6.327], [7.349, 2.369, 7.016], [6.259, 7.249, 19.168], [9.863, 5.193, 24.676], [6.366, 8.0, 24.731], [8.126, 0.023, 20.588], [1.116, 9.151, 24.3], [9.865, 10.443, 24.677], [8.113, 3.9, 24.305], [6.304, 0.756, 21.077], [1.115, 7.681, 22.91], [1.113, 5.156, 22.718], [2.863, 5.193, 24.671], [9.162, 8.621, 17.434], [8.355, 1.259, 19.052], [2.865, 1.317, 23.201], [0.88, 0.817, 18.942], [8.116, 9.15, 24.304], [6.361, 2.75, 24.732], [6.364, 1.314, 23.206], [1.114, 3.901, 24.299], [8.112, 2.429, 22.918], [1.278, 7.982, 15.445], [2.865, 6.567, 23.201], [8.118, 5.077, 20.592], [4.623, 10.406, 22.719], [9.915, 1.125, 21.138], [2.865, 8.003, 24.727], [4.62, 5.157, 22.72], [4.615, 3.9, 24.302], [0.933, 8.54, 19.092], [10.001, 6.427, 20.861], [1.069, 10.103, 20.609], [8.115, 7.68, 22.915], [7.065, 10.231, 16.666], [6.488, 6.36, 21.02], [8.114, 5.154, 22.721], [0.45, 3.413, 16.493], [9.483, 7.853, 19.381], [3.708, 4.852, 17.526], [4.617, 7.681, 22.913], [9.862, 1.314, 23.204], [4.64, 0.792, 18.784], [0.15, 1.65, 15.798], [0.045, 4.498, 14.927], [4.849, 8.663, 19.479], [8.114, 10.404, 22.722], [2.855, 1.904, 18.657], [6.364, 5.191, 24.678], [9.754, 9.189, 20.849], [1.791, 5.835, 18.73], [2.362, 3.318, 17.044], [1.113, 10.406, 22.717], [10.045, 2.384, 19.495], [9.868, 8.002, 24.727], [4.503, 10.346, 20.571], [4.618, 9.151, 24.302], [1.112, 2.43, 22.91], [1.13, 5.067, 20.505], [2.871, 1.099, 20.83], [2.972, 8.237, 17.387], [8.161, 6.304, 18.966], [6.366, 6.564, 23.205], [4.615, 2.431, 22.912], [9.864, 6.566, 23.203], [6.365, 10.441, 24.68], [2.866, 10.443, 24.67], [9.793, 3.921, 20.737], [2.862, 2.753, 24.725], [4.276, 3.339, 18.786], [2.892, 7.534, 19.373], [1.506, 3.244, 19.682], [9.865, 2.752, 24.729], [2.79, 9.063, 20.776], [2.69, 0.645, 17.014], [5.937, 0.244, 9.972], [6.541, 7.715, 17.125], [9.464, 0.766, 12.902], [0.741, 9.954, 16.842], [9.543, 3.461, 17.857], [4.712, 9.952, 16.652], [2.69, 6.293, 21.066], [5.28, 3.448, 13.227], [7.416, 9.374, 9.29], [7.593, 8.795, 19.676], [6.586, 2.667, 17.879], [4.497, 6.223, 18.834], [2.474, 1.712, 14.702], [9.733, 6.681, 14.307], [7.706, 9.806, 13.284], [6.989, 3.75, 19.783], [7.132, 6.172, 11.205], [4.855, 10.093, 11.841], [5.468, 4.578, 16.668], [5.973, 6.289, 15.033], [9.009, 3.001, 13.805], [4.856, 4.459, 20.663], [1.162, 4.451, 12.254]]}, "structure_after_r2SCAN": {"cell_angstrom": [10.5, 10.5, 30.0], "elements": "Si Si Si O O O O O Si O O O O O O O O O Si O Si O O O Si O O O O O Si O Si O O Si Si O Si Si Si O O O Si O O O Si O O Si O Si Si O O O O O O O O Si O O O Si Si O Si Si Hf O O Hf Hf O Hf O O O O O O Hf O Hf O Hf Hf O O Hf Hf O O O O Hf O O Hf O O O O Hf Hf Hf O Hf O O O O O Hf O O O O O Hf O Hf Hf O Hf O O O Hf O Hf O O O O O Hf O O O O O O O La O La O O Na O La O Na La Na O O Na O La La Na Na", "tags": "101000110010010110110100101010110101100011110110011011010001100101011000122122212221121222221212122211121121112211112121112121221111222221211121111111111111111111111111", "positions_angstrom": [[5.796, 7.076, 11.103], [5.356, 6.507, 5.887], [5.505, 1.634, 9.276], [4.18, 5.397, 5.726], [1.628, 4.806, 5.655], [1.114, 8.47, 7.821], [5.055, 2.783, 10.419], [6.111, 1.603, 12.723], [8.049, 5.33, 6.099], [6.78, 2.412, 8.552], [1.074, 2.469, 12.819], [6.089, 2.103, 6.035], [2.906, 4.525, 7.951], [4.541, 1.905, 15.035], [0.042, 10.028, 6.023], [7.397, 3.591, 11.436], [5.703, 7.968, 12.393], [6.75, 5.894, 5.294], [2.03, 4.055, 9.216], [7.723, 8.392, 14.578], [1.043, 8.726, 6.229], [5.684, 8.0, 9.714], [2.514, 9.02, 5.67], [9.442, 9.755, 8.355], [0.76, 2.074, 9.375], [4.476, 9.098, 7.574], [0.695, 9.327, 10.234], [7.927, 3.803, 6.608], [2.936, 6.382, 15.402], [8.487, 1.21, 6.804], [8.232, 4.978, 11.089], [2.676, 7.954, 11.065], [0.017, 8.71, 8.979], [9.451, 5.034, 12.108], [3.513, 2.834, 6.014], [1.321, 8.784, 11.633], [0.462, 1.097, 12.259], [0.571, 7.324, 5.569], [4.574, 1.642, 6.387], [4.758, 7.742, 8.407], [5.705, 2.506, 14.129], [0.115, 1.337, 10.628], [2.375, 2.469, 9.584], [7.05, 2.753, 14.958], [0.358, 5.767, 6.008], [0.434, 3.675, 9.181], [1.532, 10.264, 12.34], [5.62, 6.753, 7.47], [9.351, 6.058, 8.534], [2.142, 5.314, 10.277], [8.755, 4.981, 9.556], [4.083, 9.208, 5.993], [0.409, 7.704, 12.302], [3.102, 6.638, 10.197], [9.804, 0.37, 7.227], [9.65, 7.411, 9.353], [4.896, 7.964, 5.268], [0.142, 5.61, 7.629], [4.504, 1.344, 7.991], [7.716, 5.533, 14.163], [4.495, 6.097, 10.851], [0.369, 1.413, 7.931], [4.37, 0.25, 5.569], [5.925, 2.967, 11.761], [9.456, 5.36, 5.272], [3.563, 8.813, 14.536], [3.315, 7.041, 8.574], [2.471, 7.952, 15.376], [7.399, 8.995, 16.056], [8.207, 6.273, 7.42], [3.06, 4.377, 6.327], [7.349, 2.369, 7.016], [5.868, 7.521, 18.674], [9.451, 5.451, 24.139], [5.954, 8.258, 24.194], [7.725, 0.247, 20.063], [0.704, 9.409, 23.763], [9.453, 10.701, 24.14], [7.702, 4.159, 23.768], [5.911, 0.993, 20.537], [0.703, 7.94, 22.373], [0.701, 5.415, 22.181], [2.452, 5.452, 24.134], [8.804, 8.879, 16.91], [7.994, 1.441, 18.48], [2.453, 1.576, 22.664], [0.495, 1.125, 18.451], [7.705, 9.408, 23.768], [5.95, 3.009, 24.195], [5.952, 1.572, 22.67], [0.702, 4.16, 23.763], [7.7, 2.688, 22.381], [0.901, 8.285, 15.092], [2.454, 6.826, 22.665], [7.743, 5.303, 20.053], [4.211, 10.665, 22.182], [9.486, 1.377, 20.607], [2.454, 8.262, 24.19], [4.208, 5.416, 22.183], [4.203, 4.159, 23.765], [0.544, 8.891, 18.536], [9.581, 6.687, 20.368], [0.667, 10.387, 20.074], [7.703, 7.938, 22.379], [6.79, 10.473, 15.925], [6.097, 6.604, 20.485], [7.702, 5.412, 22.184], [0.217, 4.156, 16.567], [9.126, 8.094, 18.837], [3.594, 5.111, 16.903], [4.205, 7.94, 22.376], [9.45, 1.573, 22.667], [4.258, 1.085, 18.282], [-0.214, 2.392, 15.805], [-0.022, 4.98, 14.83], [4.481, 8.944, 18.994], [7.702, 10.663, 22.185], [2.506, 2.228, 18.105], [5.952, 5.45, 24.142], [9.366, 9.432, 20.307], [1.031, 6.23, 18.187], [2.184, 3.676, 16.476], [0.701, 10.665, 22.181], [9.595, 2.64, 18.985], [9.456, 8.261, 24.191], [4.093, 10.628, 20.052], [4.206, 9.409, 23.765], [0.7, 2.688, 22.374], [0.655, 5.352, 19.981], [2.453, 1.399, 20.302], [2.67, 8.546, 16.92], [7.762, 6.566, 18.442], [5.954, 6.823, 22.668], [4.203, 2.69, 22.375], [9.452, 6.824, 22.666], [5.953, 10.699, 24.144], [2.454, 10.702, 24.133], [9.432, 4.13, 20.33], [2.451, 3.012, 24.189], [3.934, 3.648, 18.294], [2.43, 7.812, 18.838], [0.993, 3.621, 18.837], [9.453, 3.011, 24.192], [2.385, 9.334, 20.233], [2.31, 0.946, 16.519], [5.838, 0.326, 10.074], [6.157, 8.033, 16.625], [9.585, 0.802, 13.038], [0.34, 10.368, 16.34], [8.991, 4.004, 17.609], [4.402, 10.212, 16.264], [2.266, 6.52, 20.481], [5.267, 3.782, 13.063], [7.418, 9.514, 9.469], [7.22, 9.039, 19.125], [6.314, 2.883, 17.405], [4.073, 6.506, 18.282], [2.334, 2.327, 14.653], [9.562, 6.958, 14.004], [7.567, 10.394, 13.437], [6.596, 3.935, 19.398], [7.155, 6.209, 11.123], [4.568, 9.924, 11.878], [5.307, 4.782, 16.12], [5.875, 6.526, 14.483], [9.085, 3.236, 13.86], [4.484, 4.754, 20.134], [1.187, 4.739, 12.379]]}, "run_times": ["melt and quench of 2 cells with the learned potential PET-MAD, 64 runs (168 atoms): 3,001 to 10,819 s each on 4 vCPUs (AMD EPYC, Intel Xeon).", "r²SCAN relaxation, 126 runs (168 atoms): 140 to 1,086 s each on 16 vCPUs (AMD EPYC, Intel Xeon).", "HSE06 single point, 4 runs (168 atoms): 629 to 934 s each on 16 vCPUs (AMD EPYC, Intel Xeon)."]}